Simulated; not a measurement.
{"formula": "MgPd6Au8", "space_group": "R-3", "property": "optical response and colour of a metal", "method": {"name": "r²SCAN", "program": "dft", "known_error": "In our tests on 21 metals, its reflectance near 633 nm missed the measured one by 4 percentage points in the median, but by 19 to 28 in copper, TiN and AuAl₂, and in an earlier test by 38 in VN."}, "notes": ["The spectrum is that of independent particles, without local fields or spin–orbit coupling. The free electrons' damping isn't calculated, but taken as 0.1 eV. The transitions between bands are smeared by 0.1 eV, and their lifetimes, which would smooth peaks and dips, are left out.", "A reflectance is a flat surface's at normal incidence, and the colour is that of its mirror reflection in daylight. They and ε are means over polarisations. The film is free-standing and has that mean ε, and the sunlight is AM1.5G. The sphere is far smaller than the wavelength, and a value for a range is a mean over photon energy.", "r²SCAN puts the filled d bands of Au too high, so any transitions from them begin too low, in a true metal by some tenths of an eV.", "The lowest plasmon is taken as the first energy at which ε₁ rises through zero with an ε₂ under 2, or under 5 if that zero is sharp."], "values": {"unscreened_plasma_energy_of_free_electrons_eV": 4.37, "least_unscreened_plasma_energy_over_polarisations_eV": 4.08, "polarisation_of_plasmon_and_onset": "none, as they are those of the mean ε", "lowest_plasmon_eV": null, "interband_onset_eV": null, "reflectance_percent": {"450 nm": 56, "550 nm": 56, "633 nm": 57, "650 nm": 58}, "permittivity_at_633_nm": {"ε1": -3.8, "ε2": 19}, "interband_ε2": {"0.5 eV": 72, "0.75 eV": 35, "1 eV": 28, "1.25 eV": 25, "1.5 eV": 23, "2 eV": 19, "3 eV": 12, "5 eV": 4.2}, "plasmonic_quality_−ε1/ε2_at_633_nm": 0.2, "colour_CIELAB": {"L*": 80, "a*": 0, "b*": 1, "C*": 1}, "sunlight_absorbed_by_an_opaque_piece_percent": 38, "daylight_through_a_10_nm_film_percent": 24, "width_of_hyperbolic_range_eV": 0.0, "absorption_of_a_small_sphere_in_water_um2_per_um3": {"400 to 700 nm": 17, "700 to 1350 nm": 5.7}, "mean_interband_ε2_from_800_to_2500_nm": 32}, "structure": {"cell": {"a": 7.128, "c": 17.1}, "sites": [["Mg", "3a", 0, 0, 0], ["Pd", "18f", 0.0196, 0.2582, 0.7063], ["Au", "6c", 0, 0, 0.4164], ["Au", "18f", 0.0488, 0.7949, 0.1326]], "relaxed_in": "r²SCAN", "starting_structure": "a calculated one from the Alexandria database"}, "ground_state": {"method": "r²SCAN", "program": "dft", "energy_above_hull_meV_per_atom": 92, "magnetic_order": "none"}, "notes_on_the_results": {"notes": ["The free electrons' plasma energy is 4.37 eV (4.5 across c and 4.1 along c). The mean ε₁ first rises through zero at 5.58 eV, but with an ε₂ of 3.9 that is too damped to count as a plasmon. With such a loss a zero counts only if its width is under a fifth of its energy, and this one's width is 4.70 eV. The mean ε has no plasmon up to 24 eV.", "The mean ε₂ of the transitions between bands is already over 1 at 0.3 eV, the lowest energy that is looked at, so no onset is given.", "At 633 nm, depending on the polarisation, it reflects 56% across c and 59% along c, a contrast of 2 points by the unrounded values.", "The absorption of a small sphere of it in water has no strong, clear peak between 0.5 and 5 eV, but rises to 94 μm² per μm³ by 5 eV. The sphere's plasmon needs ε₁ near −3.5 and a small ε₂.", "From 5.34 eV to 5.74 eV, ε₁ is negative for one polarisation and positive for another. But to count as hyperbolic it has to be larger in size than ε₂ in both, and no such range is 0.05 eV wide. Within that stretch it comes nearest at 5.51 eV, where ε is −0.32 + 4.0i across c and 0.31 + 3.7i along c."]}, "run_times": {"this_property": ["r²SCAN single point with independent-particle optics (15 atoms, 6×6×6 k-mesh, 242 bands, k·p interpolation between the k-points): 8.1 min on 4 vCPUs (Intel Xeon)."]}}